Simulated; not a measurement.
{"formula": "MgTiN2", "space_group": "I4_1/amd", "property": "band gap under pressure", "method": {"name": "r²SCAN, from cells of slightly less and more volume with the shape and atoms relaxed, at 0 K", "program": "dft", "known_error": "In our tests of r²SCAN on nine mostly stiff crystals without moments, the gap's dE/d ln V was on average 1.0 eV from the measured one and its dE/dP 7 meV per GPa, though a soft crystal's error per GPa can be many times that."}, "caution": "The crystal's structure or ground state is in some doubt; see the notes after the results.", "structure": {"origin_choice": 2, "cell": {"a": 4.238, "c": 8.628}, "sites": [["Mg", "4a", 0, 0.75, 0.125], ["Ti", "4b", 0, 0.25, 0.375], ["N", "8e", 0, 0.25, 0.1373]], "relaxed_in": "r²SCAN", "starting_structure": "a calculated one from the Alexandria database"}, "values": {"gap_slope_with_pressure_meV_per_GPa": -5.8, "gap_slope_with_log_volume_eV": 1.28, "least_direct_gap_slope_with_log_volume_eV": 1.28, "hydrostatic_bulk_modulus_GPa": 221}, "ground_state": {"method": "r²SCAN", "program": "dft", "energy_above_hull_meV_per_atom": 38, "band_gap_eV": 0.12, "magnetic_order": "none"}, "notes_on_the_results": {"notes": ["With 1% less and more volume (steps of 0.01 in ln V), and the shape and atoms relaxed, the pressure changes by +2.25 and −2.16 GPa, which is a bulk modulus of 221 GPa. Each 1% of volume changes a by 0.31% and c by 0.39%.", "The r²SCAN gap changes by −13 meV when squeezed and by +13 meV when stretched, so dE/d ln V is 1.28 eV and dE/dP is −5.8 meV per GPa.", "The gap stays direct, so the least direct gap has nearly the same slope.", "The remaining notes are on the crystal's structure and ground state.", "The crystal lies 38 meV per atom above another structure of this formula, one from the Materials Project in space group R-3m.", "In r²SCAN, a gap as narrow as this crystal's is often half the real one, or less."]}, "run_times": {"this_property": ["r²SCAN relaxation in a fixed cell, 5 runs (8 atoms, 600 k-points): from 9 s (1 step) to 13 s (3 steps) on 4 vCPUs (AMD EPYC), summing to 55 s.", "r²SCAN single point with band energies, 3 runs (8 atoms, 288 k-points, bands at 153 k-points): 8 to 9 s each on 4 vCPUs (AMD EPYC), summing to 26 s.", "Together these used 5.4 vCPU-minutes."]}}